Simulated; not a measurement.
{"formula": "YTiGe", "space_group": "I4/mmm", "property": "surface energy and work function", "of": {"face": "(0 0 1)", "termination": "Y, with Ge at 0.81 Å beneath it as cut"}, "method": {"name": "r²SCAN on a slab", "program": "dft", "known_error": "In our r²SCAN tests on four faces of Fe and Ni, work functions were 0.25 to 1.0 eV too low, and Fe's mean surface energy matched measurement; other magnets' are untested."}, "notes": ["The slab was started in the crystal's magnetic order, and no other was tried at the face.", "The surface stress is rough: in our test on one face of a metal, it went from 0.8 to 1.9 N/m with the mesh and the thickness.", "The moments are sizes, for each element's outermost atoms, however deep those lie. Each is within a sphere whose radius is about 0.4 of its atom's shortest bond, so a change in that bond at the face changes the value by that alone.", "The cut breaks 24.3 Y–Y (3.70 Å) and 12.2 Y–Ge (3.14 Å) bonds per nm², for the two new faces together.", "The slab is bare and stoichiometric. A learned potential (PET-OMat) chose its cut and starting positions, from which r²SCAN relaxed it. A reconstruction may have been missed, and no other thickness was tried.", "The remaining notes are on the crystal's structure and ground state.", "r²SCAN can give a metal moments that are too large, or that the real one lacks, and can choose the wrong order."], "structure": {"cell": {"a": 4.057, "c": 15.437}, "sites": [["Y", "4e", 0, 0, 0.1745], ["Ti", "4c", 0, 0.5, 0], ["Ge", "4e", 0, 0, 0.378]], "relaxed_in": "r²SCAN", "starting_structure": "a calculated one from the Materials Project", "slab": {"atoms": 12, "thickness_A": 15.4, "surface_cell": {"a": 4.06, "b": 4.06, "gamma": 90.0}}}, "values": {"surface_energy_J_per_m2": 0.91, "work_function_eV": 2.36, "tensile_surface_stress_averaged_over_directions_N_per_m": 0.8, "outer_atoms_move_out_from_slab_middle_A": {"Y": -0.12}, "moment_within_spheres_of_topmost_atoms_μB": {"Ti": 0.96}, "their_moment_within_spheres_in_the_crystal_μB": {"Ti": 0.99}}, "ground_state": {"method": "r²SCAN", "program": "dft", "energy_above_hull_meV_per_atom": 0, "magnetic_order": "ferromagnetic"}, "run_times": {"this_property": ["The learned potential PET-OMat, first guess at the structure, which DFT may not use (6 atoms): 12 s on 4 vCPUs (Intel Xeon).", "The learned potential PET-OMat, screening and relaxations of candidate slabs, 3 runs (at most 96 atoms): from 26 s (1 face) to 1.8 min (12 faces) on 16 vCPUs, summing to 3.1 min.", "r²SCAN relaxation in a fixed cell, 6 runs (spin-polarised, cell with vacuum): from 24 s (12 atoms, 81 k-points, 4 steps) to 17 min (24 atoms, 36 k-points, 9 steps) on 16 vCPUs (Intel Xeon), summing to 36 min.", "r²SCAN single point, 11 runs (spin-polarised): from 16 s (12 atoms, 196 k-points, cell with vacuum) to 8.0 min (24 atoms, 84 k-points, cell with vacuum) on 16 vCPUs (Intel Xeon), summing to 37 min.", "Together these used 20 vCPU-hours.", "These runs were for 6 cuts of its faces together."]}}